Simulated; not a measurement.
{"formula": "Sc2TeS", "space_group": "R3m", "property": "Bader charges", "method": {"name": "r²SCAN, with Bader's analysis of the density", "program": "our DFT code", "known_error": "In our tests on over 100 crystals, our DFT code's and VASP's mean charges of an element differed by 0.01 e in the median, and by about 0.3 e at most, in perchlorates, where our DFT code's match a calculation with all the electrons."}, "notes": ["Sites are numbered by element in the order of the structure's list, and are given only where an element's atoms differ by 0.05 e or more.", "A Bader charge is not an oxidation state: in a salt it's usually smaller, and in an alloy it also counts how the atoms share the space.", "Our own script averages the atoms' charges, and gives any maximum of the density on a bond between two like atoms of a non-metal or metalloid to those atoms.", "Electrons between the atoms, as in an electride, count as an atom's unless the density has a maximum there.", "The values leave out spin–orbit coupling."], "caution": "The crystal's structure or ground state is in some doubt; see the notes after the results.", "values": {"mean_charges_e": {"Sc": 1.55, "Te": -1.3, "S": -1.79}, "charges_of_unlike_sites_e": {"Sc1": 1.59, "Sc2": 1.5}, "mean_basin_volumes_Å3": {"Sc": 11.9, "Te": 34.7, "S": 26.0}}, "structure": {"cell": {"a": 3.809, "c": 20.165}, "sites": [["Sc", "3a", 0, 0, 0], ["Sc", "3a", 0, 0, 0.197], ["Te", "3a", 0, 0, 0.4306], ["S", "3a", 0, 0, 0.6013]], "relaxed_in": "r²SCAN", "starting_structure": "a calculated one from the Alexandria database"}, "ground_state": {"method": "r²SCAN", "program": "our DFT code", "energy_above_hull_meV_per_atom": 41, "magnetic_order": "none"}, "notes_on_the_results": {"notes": ["The remaining notes are on the crystal's structure and ground state.", "The crystal lies 41 meV per atom above another structure of this formula, one built by analogy with a form of Sc₂CTe, in space group P6_3/mmc.", "The ground state's bands, in r²SCAN, touch or overlap only slightly, and that functional can close a real gap."]}, "run_times": {"this_property": ["Our DFT code, r²SCAN single point with Bader charges (4 atoms, 2,916 k-points): 21 s on 4 vCPUs (AMD EPYC)."]}}